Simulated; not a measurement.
{"formula": "CuCrS2", "space_group": "R3m", "property": "infrared spectrum", "method": {"name": "r²SCAN, from the harmonic vibrations at Γ and the Born charges, with those charges from Berry phases, and with the electronic permittivity in PBEsol+U (U = 2.8 eV on Cr)", "program": "dft", "known_error": "In our tests of r²SCAN on 200 measured infrared and Raman lines of 41 crystals, half of the frequencies were within 1.6% and nine in ten within 7%, soft ones worst, but no intensity was compared with a measurement; none of those tests was on a magnet."}, "notes": ["By symmetry, the optical modes are 3A1 + 3E, seen in both Raman and infrared spectra.", "The lines are at their harmonic, transverse frequencies. Stability away from Γ wasn't calculated. Intensities are areas, averaged over directions and for a mole of the formula as it's written. A relative one has the largest as 100. Brackets give the direction of the field that is absorbed. Only the main shares of the kinetic energy are given. A line with no motion named may still stretch bonds.", "The remaining notes are on the crystal's structure and ground state.", "r²SCAN can choose the wrong magnetic order, or give one to a crystal that really has none."], "caution": "Some of these results are doubtful; see the notes after them.", "structure": {"cell": {"a": 3.512, "c": 18.345}, "sites": [["Cu", "3a", 0, 0, 0], ["Cr", "3a", 0, 0, 0.1466], ["S", "3a", 0, 0, 0.4007], ["S", "3a", 0, 0, 0.8807]], "relaxed_in": "r²SCAN", "starting_structure": "a measured one from the Crystallography Open Database"}, "values": {"infrared_active_lines": 6, "strongest_line_cm-1": 315, "its_intensity_km_per_mol": 546, "total_intensity_km_per_mol": 917, "highest_polar_longitudinal_frequency_cm-1": 410, "lines": [{"frequency_cm-1": 82, "symmetry": "E (⊥ c)", "relative_intensity": 0, "raman_active": true, "kinetic_energy": "Cu 60%, Cr 25%"}, {"frequency_cm-1": 230, "symmetry": "A1 (∥ c)", "relative_intensity": 3, "raman_active": true, "kinetic_energy": "Cu 56%, S 32%", "motion": "stretches Cu–S"}, {"frequency_cm-1": 247, "symmetry": "E (⊥ c)", "relative_intensity": 43, "raman_active": true, "kinetic_energy": "S 92%", "motion": "stretches Cu–S"}, {"frequency_cm-1": 296, "symmetry": "A1 (∥ c)", "relative_intensity": 19, "raman_active": true, "kinetic_energy": "S 55%, Cr 40%"}, {"frequency_cm-1": 315, "symmetry": "E (⊥ c)", "relative_intensity": 100, "raman_active": true, "kinetic_energy": "S 58%, Cr 42%"}, {"frequency_cm-1": 409, "symmetry": "A1 (∥ c)", "relative_intensity": 4, "raman_active": true, "kinetic_energy": "S 78%, Cr 18%", "motion": "stretches Cu–S"}]}, "ground_state": {"method": "r²SCAN", "program": "dft", "energy_above_hull_meV_per_atom": 10, "magnetic_order": "antiferromagnetic"}, "notes_on_the_results": {"notes": ["HSE06 gave no electronic permittivity. The response to a field didn't converge with the k-points of our usual mesh, and no finer one was run. So PBEsol stood in for HSE06, with a U of 2.8 eV on Cr. In our tests PBEsol+U's value was 8 to 34% above HSE06's in seven magnets, and 81% in one with a narrow gap, so it doesn't compare well with another crystal's in HSE06.", "The Born charges, as means over directions and each element's atoms, are 0.65 for Cu, 2.50 for Cr and −1.57 for S.", "The remaining notes are on the crystal's structure and ground state.", "Learned potentials relaxed some other structures of this formula and put them higher, and DFT didn't calculate them, so one may still be lower.", "Without a U, the gap in r²SCAN of a compound with moments on an open d shell can be several times too narrow."]}, "run_times": {"this_property": ["r²SCAN finite-difference Γ-point phonons with their ground state (8 atoms, 196 k-points, spin-polarised): 3.0 min on 16 vCPUs (AMD EPYC).", "r²SCAN single point with Berry-phase polarisation, 9 runs (8 atoms, 11×11×11 k-mesh, spin-polarised): 49 s to 2.6 min each on 16 vCPUs (AMD EPYC), summing to 20 min.", "HSE06 single point (8 atoms, 100 k-points, spin-polarised): 25 s on 16 vCPUs (AMD EPYC).", "HSE06 DFPT permittivity and Born charges with their ground state (8 atoms, 100 k-points, spin-polarised): 28 min on 32 vCPUs (AMD EPYC).", "PBEsol+U single point, 13 runs (8 atoms, spin-polarised): from 6 s (49 k-points, light settings) to 16 s (289 k-points) on 4 vCPUs, summing to 2.3 min.", "PBEsol+U search for the lowest filling of the orbitals, 2 runs (8 atoms, 16 k-points, spin-polarised, light settings): 3 to 4 s each on 4 vCPUs.", "PBEsol+U single point with band energies, 3 runs (8 atoms, 289 k-points, spin-polarised): from 15 s (bands at 11 k-points) to 33 s (bands at 112 k-points) on 4 vCPUs (Intel Xeon), summing to 65 s.", "PBEsol+U DFPT permittivity and Born charges with their ground state (8 atoms, 196 k-points, 448-point k-mesh for the field's response in a reduced basis, spin-polarised): 5.2 min on 16 vCPUs (AMD EPYC).", "Together these used 23 vCPU-hours."]}}